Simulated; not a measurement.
{"series": "H on the dangling bonds in a stack of HfO₂/nitrided SiO₂ on Si(001)", "what_changes": "the site", "about": "These values are gathered from the members' own records, and the series may have further members that aren't given here. A pair of members is compared in the methods that have both. The methods disagree on it if two put it in opposite orders, each by more than any stated margin, and it's otherwise too close to tell if one is within that margin. Signs are counted likewise. A percentage is null where the mean size is within the margin. Agreement between methods doesn't show that they're right.", "quantities": [{"quantity": "the binding energy against the free atoms or radicals, in eV, with the Fermi level at mid-gap in Si", "methods_and_checks": ["Plane-wave PAW DFT, with waves that fade out about a cutoff of 510 eV and end at 561, the one k-point (¼, ¼, ¼) and 0.01 eV of Gaussian smearing. The meta-GGA r²SCAN and the screened hybrid HSE06 each relaxed all the atoms, at a fixed lattice. The learned potential PET-MAD proposed the forms. Each defect is in its lowest held charge, and a group such as OH is whole unless a note says otherwise. A layer's band edges are calculated apart, in the same functional on a k-mesh, and lined up by the potential at its inner atoms. They are the bulk material's, and lack a thin layer's confinement, though a monolayer's are those of the lone sheet. A crystal's have r²SCAN's shift from spin–orbit coupling, which nothing else has, and a glass's lie in the tails of its bands. Against 10 measured activation energies of H₂'s reaction with dangling bonds and of the H's loss, with zero-point terms, HSE06 was 0.35 eV off on average (16% of their size). That missed our marks, but beat predicting no change between like cases. The others' mean misses were: HISS 0.36 eV (17%), r²SCAN 0.39 eV (18%). At the Si and Ge of a channel, its barriers counted from H₂ in the gas were on average 0.33 eV too low (21%), and its energies to free an H atom 0.48 eV too high (18%). Some of the measured barriers count from H₂ dissolved in the oxide, which could move that first error by 0.1 eV (6%) either way. Those are all in Si, SiGe, SiC or SiO₂, and no other material's, passivant's or step's energy was checked. r²SCAN's anharmonic X–H stretches were on average 2.6% from 12 measured ones, some of them on free surfaces. That failed our check, as it did no better between like cases than predicting no change. Against 10 measured levels of dangling bonds at Si and SiC under SiO₂, HSE06 was 0.58 eV off on average (28% of the gap). That failed our check, as it did no better between like cases than predicting no change. On Si its +1/0 levels were on average 0.31 eV too low (28%), and its 0/−1 levels 0.13 eV too high (12%). On SiC those of a C adatom over a second-layer C, which may not be the measured centre, were 2.01 eV too high (62%). Against 46 measured levels of main-group defects in bulk crystals, placed in the middle of such stacks' channels, HSE06 gave a value for 43, and was 0.13 eV off on average (7% of the gap). That missed our marks, but beat predicting no change between like cases. Against 24 measured levels of transition metals placed likewise, HSE06 was 0.18 eV off on average (13% of the gap). That passed our check. Against 9 measured levels in insulators, which are less surely assigned, HSE06 gave a value for 7, and was 0.54 eV off on average (8% of the insulator's calculated gap), mostly too low. That missed our marks, but beat predicting no change between like cases. Against 36 measured valence offsets at insulators, HSE06 was 0.73 eV off on average (36% of their size), mostly too low. That missed our marks, but beat predicting no change between like cases. HSE06's isotropic hyperfine couplings were a median of 22% from 9 measured ones. That missed our marks, but beat predicting no change between like cases."], "members": [{"member": "a dangling bond on Si, backed by two Si and one O, at H101, 0.4 Å into the Si from interface 1, the upper (001) face of Si under SiO₂", "HSE06": 3.63, "HISS": 3.7, "r²SCAN": 3.65}, {"member": "a dangling bond on Si, backed by two Si and one O, at H116, 0.4 Å into the Si from interface 4, the lower (001) face of Si under SiO₂", "HSE06": 3.65, "HISS": 3.72, "r²SCAN": 3.66}], "agreement": {"margin": 0.05, "all methods": {"on_each_member's_sign": {"agree": 2, "disagree": 0}, "on_each_pair's_order": {"agree": 0, "disagree": 0, "too_close_to_tell": 1}}, "HISS against HSE06": {"on_each_member's_sign": {"agree": 2, "disagree": 0}, "on_each_pair's_order": {"agree": 0, "disagree": 0, "too_close_to_tell": 1}, "mean_difference": 0.07, "mean_absolute_difference_as_percent_of_the_mean_size": 1.9, "mean_absolute_difference_in_changes_between_members_as_percent_of_their_mean_size": null}, "r²SCAN against HSE06": {"on_each_member's_sign": {"agree": 2, "disagree": 0}, "on_each_pair's_order": {"agree": 0, "disagree": 0, "too_close_to_tell": 1}, "mean_difference": 0.015, "mean_absolute_difference_as_percent_of_the_mean_size": 0.4, "mean_absolute_difference_in_changes_between_members_as_percent_of_their_mean_size": null}}}, {"quantity": "the energy that passivation takes up, in eV, with atoms exchanged with their elements and the Fermi level at mid-gap in Si", "methods_and_checks": ["Plane-wave PAW DFT, with waves that fade out about a cutoff of 510 eV and end at 561, the one k-point (¼, ¼, ¼) and 0.01 eV of Gaussian smearing. The meta-GGA r²SCAN and the screened hybrid HSE06 each relaxed all the atoms, at a fixed lattice. The learned potential PET-MAD proposed the forms. Each defect is in its lowest held charge, and a group such as OH is whole unless a note says otherwise. A layer's band edges are calculated apart, in the same functional on a k-mesh, and lined up by the potential at its inner atoms. They are the bulk material's, and lack a thin layer's confinement, though a monolayer's are those of the lone sheet. A crystal's have r²SCAN's shift from spin–orbit coupling, which nothing else has, and a glass's lie in the tails of its bands. Against 10 measured activation energies of H₂'s reaction with dangling bonds and of the H's loss, with zero-point terms, HSE06 was 0.35 eV off on average (16% of their size). That missed our marks, but beat predicting no change between like cases. The others' mean misses were: HISS 0.36 eV (17%), r²SCAN 0.39 eV (18%). At the Si and Ge of a channel, its barriers counted from H₂ in the gas were on average 0.33 eV too low (21%), and its energies to free an H atom 0.48 eV too high (18%). Some of the measured barriers count from H₂ dissolved in the oxide, which could move that first error by 0.1 eV (6%) either way. Those are all in Si, SiGe, SiC or SiO₂, and no other material's, passivant's or step's energy was checked. r²SCAN's anharmonic X–H stretches were on average 2.6% from 12 measured ones, some of them on free surfaces. That failed our check, as it did no better between like cases than predicting no change. Against 10 measured levels of dangling bonds at Si and SiC under SiO₂, HSE06 was 0.58 eV off on average (28% of the gap). That failed our check, as it did no better between like cases than predicting no change. On Si its +1/0 levels were on average 0.31 eV too low (28%), and its 0/−1 levels 0.13 eV too high (12%). On SiC those of a C adatom over a second-layer C, which may not be the measured centre, were 2.01 eV too high (62%). Against 46 measured levels of main-group defects in bulk crystals, placed in the middle of such stacks' channels, HSE06 gave a value for 43, and was 0.13 eV off on average (7% of the gap). That missed our marks, but beat predicting no change between like cases. Against 24 measured levels of transition metals placed likewise, HSE06 was 0.18 eV off on average (13% of the gap). That passed our check. Against 9 measured levels in insulators, which are less surely assigned, HSE06 gave a value for 7, and was 0.54 eV off on average (8% of the insulator's calculated gap), mostly too low. That missed our marks, but beat predicting no change between like cases. Against 36 measured valence offsets at insulators, HSE06 was 0.73 eV off on average (36% of their size), mostly too low. That missed our marks, but beat predicting no change between like cases. HSE06's isotropic hyperfine couplings were a median of 22% from 9 measured ones. That missed our marks, but beat predicting no change between like cases."], "members": [{"member": "a dangling bond on Si, backed by two Si and one O, at H101, 0.4 Å into the Si from interface 1, the upper (001) face of Si under SiO₂", "HSE06": -1.36, "HISS": -1.44, "r²SCAN": -1.31}, {"member": "a dangling bond on Si, backed by two Si and one O, at H116, 0.4 Å into the Si from interface 4, the lower (001) face of Si under SiO₂", "HSE06": -1.38, "HISS": -1.45, "r²SCAN": -1.33}], "agreement": {"margin": 0.05, "all methods": {"on_each_member's_sign": {"agree": 2, "disagree": 0}, "on_each_pair's_order": {"agree": 0, "disagree": 0, "too_close_to_tell": 1}}, "HISS against HSE06": {"on_each_member's_sign": {"agree": 2, "disagree": 0}, "on_each_pair's_order": {"agree": 0, "disagree": 0, "too_close_to_tell": 1}, "mean_difference": -0.075, "mean_absolute_difference_as_percent_of_the_mean_size": 5.5, "mean_absolute_difference_in_changes_between_members_as_percent_of_their_mean_size": null}, "r²SCAN against HSE06": {"on_each_member's_sign": {"agree": 2, "disagree": 0}, "on_each_pair's_order": {"agree": 0, "disagree": 0, "too_close_to_tell": 1}, "mean_difference": 0.05, "mean_absolute_difference_as_percent_of_the_mean_size": 3.6, "mean_absolute_difference_in_changes_between_members_as_percent_of_their_mean_size": null}}}]}